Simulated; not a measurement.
{"material": "amorphous SiO₂/largely crystalline HfO₂ with an oxide layer of 50% Nb and 50% Tb", "family": "dipole layers between amorphous silica and largely crystalline hafnia", "design": {"dopant": "Nb", "codopant": "Tb", "share": 50}, "added_cations_1e14_per_cm2": {"Nb": 3.63, "Tb": 3.63}, "method": "Learned potentials made this structure. NEP89 quenched the two films, and PET-MAD relaxed them, and then, with every mass set to 25 u, melted the middle of the stack at 5000 K, held it at 3200 K for 4.5 ps, cooled it to 1400 K in 9 ps and then to 100 K, and relaxed it. r²SCAN in our DFT code at 500 eV (PAW, Γ point, dipole correction) then relaxed it for up to 12 steps, towards 0.12 eV/Å. Atoms tagged 0 stayed where the potentials put them, and those tagged 2 moved as one body. The undoped stacks' and crystalline oxides' values were calculated beforehand in our DFT code, with the same PAW files. A threshold shift is the vacuum step of a blank, which is the same stack with a layer of HfO₂, less this stack's. The learned potential is poor for open 4f shells, so it melted Y in place of Tb, and only the DFT relaxation tells the two apart. There Tb is trivalent, with its 4f electrons held in the core, so their levels are left out of the gap.", "check_against_measurements": "This method missed its check: for six elements, differences between mean shifts were 0.32 V off, where 0.25 was allowed and predicting no change gives 0.44. That supports a large change's direction, and not its size. The other quantities are unchecked. No measured shift was compared for Nb. No measured shift was compared for Tb.", "limits": "There is no silicon channel, gate metal or fixed charge, and the layer was put at the interface by hand. The potentials have no explicit long-range electrostatics. PET-MAD's energies favour large dipoles more than r²SCAN's do, so it probably exaggerates differences between layers. The slab's free faces can set its gap. The melt's height is fixed by an assumed volume for each oxide, which the added thickness mostly repeats.", "note": "This is one small glass. Its step scatters from glass to glass by 0.6 to 1.2 V, depending on the layer, so only the mean of many is a prediction. A state's shares are as our DFT code divides it among the atoms, and another division would give other shares.", "caution": "Some of these results are doubtful; see the notes after them.", "zero_of_the_shifts": "The blank only adds HfO₂ to HfO₂, which should shift nothing, yet its vacuum step lies 0.26 ± 0.05 V from that of the stack with no layer, for an unknown cause. So the zero of these shifts is unsure by about that much, and those from the blank were mostly more negative than the measured ones. This layer's mean shift is negative from the blank and positive from the stack with no layer, so the calculation doesn't show which way it moves a threshold.", "threshold_shift_of_all_cells_V": {"mean": -0.138, "standard_error": 0.072, "cells": 128, "mean_from_the_stack_with_no_layer": 0.127}, "r2SCAN": {"vacuum_step_hafnia_less_silica_eV": -2.018, "slab_gap_eV": 2.789, "highest_filled_state_shares": {"O": 0.95, "Si": 0.03, "Hf": 0.0, "Tb": 0.02, "Nb": 0.0}, "lowest_empty_state_shares": {"O": 0.31, "Si": 0.0, "Hf": 0.05, "Tb": 0.02, "Nb": 0.62}, "threshold_shift_V": 0.019, "largest_force_left_eV_per_angstrom": 0.072, "dopants": {"Nb": {"effective_coordination_number": 4.6, "oxygen_bond_angstrom": 1.916, "share_of_its_oxygens_on_Si": 0.16, "share_of_its_oxygens_on_Hf": 0.63}, "Tb": {"effective_coordination_number": 5.03, "oxygen_bond_angstrom": 2.265, "share_of_its_oxygens_on_Si": 0.38, "share_of_its_oxygens_on_Hf": 0.44}}, "Si_O_Si_bridges": 43, "oxygens_on_one_Si": 10, "O_O_bonds": 0}, "HSE06_on_that_structure": {"vacuum_step_hafnia_less_silica_eV": -2.159, "slab_gap_eV": 3.92}, "structure_from_the_learned_potentials": {"cell_angstrom": [10.5, 10.5, 30.0], "elements": "O O O O Si O O Si O O O Si O O Si O O Si O O O O O O O O O O Si O Si O Si O O Si O Si O O O O Si O Si O O Si O O Si Si Si O O Si O O O O O Si Si O Si Si O Si Si Si O O O O O O O O O O O Hf Hf O Hf Hf O O O O O O O O O O O O O Hf O Hf O Hf O O O Hf O O O O Hf O O O O O Hf O Hf O Hf Hf Hf Hf Hf Hf Hf Hf O O O Hf Hf O O Hf O O O Hf O Hf O Tb O Tb O O Nb O Nb Nb O O O Tb Tb O O O O O O Nb O O", "tags": "101111010100111100110011010010011000100010010101010101110000000101001001112111112221212111222121222222121211122211112212112111112122122222221112111111111111111111111111", "positions_angstrom": [[0.957, 1.551, 10.328], [8.316, 8.392, 5.651], [4.508, 3.83, 11.908], [9.201, 0.457, 15.481], [8.711, 2.012, 15.221], [7.793, 3.386, 11.557], [6.318, 6.711, 5.472], [3.416, 2.717, 11.396], [1.421, 1.264, 5.726], [6.126, 0.399, 10.563], [6.534, 1.057, 6.151], [5.37, 5.598, 6.164], [3.841, 9.661, 10.382], [4.28, 5.359, 9.946], [7.248, 9.96, 11.266], [2.005, 3.614, 11.126], [9.181, 1.003, 5.792], [1.27, 0.757, 9.023], [7.969, 2.088, 13.794], [10.126, 2.568, 12.26], [0.269, 9.429, 5.927], [5.67, 9.144, 5.959], [0.5, 5.139, 13.01], [3.14, 7.53, 9.034], [2.613, 5.385, 7.767], [6.474, 5.606, 11.367], [7.86, 4.992, 8.328], [8.038, 2.604, 7.509], [4.902, 5.346, 11.45], [3.978, 0.631, 5.927], [2.709, 4.539, 6.383], [8.896, 5.738, 10.596], [2.565, 8.666, 10.084], [3.137, 3.019, 6.68], [5.168, 0.045, 8.224], [8.206, 8.943, 8.551], [1.42, 9.676, 9.494], [0.126, 0.5, 6.31], [1.202, 4.577, 5.791], [2.591, 0.856, 8.096], [4.223, 9.854, 15.376], [9.595, 8.329, 7.973], [6.825, 8.054, 6.234], [4.386, 6.459, 12.498], [2.78, 1.459, 6.595], [3.987, 1.816, 10.16], [8.992, 4.563, 5.989], [7.907, 5.011, 11.694], [10.44, 6.802, 5.998], [8.348, 0.628, 11.693], [10.389, 5.257, 6.471], [8.118, 9.786, 15.945], [3.793, 6.082, 8.608], [6.768, 9.856, 15.087], [9.961, 3.629, 9.89], [8.537, 2.115, 12.267], [3.939, 5.173, 5.495], [8.042, 10.459, 7.986], [7.034, 8.044, 7.862], [0.086, 0.824, 7.922], [4.993, 6.322, 7.565], [9.786, 8.22, 6.357], [7.77, 4.099, 6.979], [8.024, 9.02, 10.147], [9.235, 4.966, 9.198], [4.726, 0.365, 9.78], [6.305, 4.276, 6.32], [5.329, 0.082, 6.601], [0.497, 2.968, 10.926], [7.97, 1.132, 6.874], [10.423, 5.112, 8.106], [2.044, 7.926, 11.412], [5.553, 6.737, 15.959], [2.4, 2.192, 19.269], [5.789, 7.038, 24.473], [7.142, 10.284, 20.216], [2.812, 3.829, 17.291], [4.793, 3.274, 20.642], [10.489, 1.26, 18.61], [4.414, 7.189, 20.79], [8.551, 1.786, 22.711], [1.831, 8.783, 24.1], [4.418, 0.035, 23.0], [0.941, 9.011, 15.845], [9.665, 3.536, 23.0], [4.274, 3.555, 18.722], [5.83, 5.281, 22.517], [8.31, 5.376, 13.255], [4.575, 9.005, 18.784], [2.585, 0.054, 17.445], [8.231, 7.032, 24.526], [2.979, 0.034, 24.524], [3.302, 5.285, 22.712], [2.852, 4.669, 14.386], [0.538, 7.036, 24.472], [7.761, 2.137, 19.303], [5.789, 3.534, 24.475], [0.581, 8.782, 22.515], [2.979, 3.534, 24.528], [1.831, 5.284, 24.1], [8.23, 0.034, 24.524], [7.083, 8.783, 24.101], [3.118, 7.606, 14.736], [1.831, 1.782, 24.1], [2.165, 8.479, 19.574], [0.579, 5.285, 22.514], [2.114, 5.554, 19.929], [8.708, 0.271, 18.976], [10.214, 3.602, 17.762], [3.302, 1.785, 22.711], [8.553, 8.783, 22.711], [8.551, 5.285, 22.71], [10.41, 5.391, 20.057], [7.753, 2.365, 16.481], [9.969, 7.15, 20.894], [4.687, 0.102, 20.869], [8.23, 3.536, 24.527], [5.829, 1.776, 22.518], [10.338, 7.685, 16.961], [0.579, 1.775, 22.516], [3.108, 2.712, 14.486], [9.788, 0.118, 20.84], [7.082, 1.782, 24.102], [5.887, 8.666, 20.243], [3.292, 0.023, 19.324], [6.072, 1.634, 20.413], [0.744, 1.744, 20.448], [6.445, 6.122, 17.62], [4.416, 3.535, 23.004], [1.336, 2.402, 17.393], [2.979, 7.034, 24.525], [5.83, 8.782, 22.517], [7.562, 10.289, 17.421], [9.668, 0.035, 22.999], [7.082, 5.284, 24.102], [3.302, 8.784, 22.71], [0.539, 3.536, 24.47], [4.417, 7.036, 23.001], [5.789, 0.035, 24.473], [0.538, 0.034, 24.472], [10.292, 3.474, 20.827], [0.412, 8.902, 20.399], [1.686, 1.902, 15.569], [9.668, 7.035, 22.998], [0.136, 6.37, 18.361], [5.427, 8.321, 14.064], [8.654, 8.283, 16.115], [3.528, 5.784, 16.072], [4.928, 1.525, 18.612], [8.09, 5.255, 16.823], [8.335, 3.765, 17.998], [9.901, 9.058, 18.618], [9.84, 4.986, 14.333], [3.196, 6.889, 19.366], [8.501, 4.876, 19.464], [0.061, 6.261, 15.463], [1.827, 0.042, 20.698], [5.624, 0.83, 16.423], [2.272, 6.531, 12.956], [3.123, 1.839, 12.716], [9.831, 3.22, 15.104], [4.402, 5.74, 18.318], [2.644, 7.426, 17.342], [6.603, 9.061, 12.425], [4.738, 2.44, 15.467], [2.729, 9.008, 16.215], [6.829, 7.414, 19.065], [6.154, 4.071, 18.087]]}, "structure_after_r2SCAN": {"cell_angstrom": [10.5, 10.5, 30.0], "elements": "O O O O Si O O Si O O O Si O O Si O O Si O O O O O O O O O O Si O Si O Si O O Si O Si O O O O Si O Si O O Si O O Si Si Si O O Si O O O O O Si Si O Si Si O Si Si Si O O O O O O O O O O O Hf Hf O Hf Hf O O O O O O O O O O O O O Hf O Hf O Hf O O O Hf O O O O Hf O O O O O Hf O Hf O Hf Hf Hf Hf Hf Hf Hf Hf O O O Hf Hf O O Hf O O O Hf O Hf O Tb O Tb O O Nb O Nb Nb O O O Tb Tb O O O O O O Nb O O", "tags": "101111010100111100110011010010011000100010010101010101110000000101001001112111112221212111222121222222121211122211112212112111112122122222221112111111111111111111111111", "positions_angstrom": [[0.97, 1.552, 10.327], [8.316, 8.392, 5.651], [4.454, 3.915, 11.993], [9.538, 0.687, 15.434], [9.031, 2.24, 15.152], [7.841, 3.504, 11.614], [6.318, 6.711, 5.472], [3.442, 2.758, 11.322], [1.421, 1.264, 5.726], [6.163, 0.429, 10.547], [6.534, 1.057, 6.151], [5.37, 5.598, 6.164], [3.844, 9.727, 10.368], [4.314, 5.329, 9.93], [7.376, 10.088, 11.205], [2.049, 3.637, 11.016], [9.181, 1.003, 5.792], [1.27, 0.757, 9.023], [8.145, 2.18, 13.808], [10.221, 2.652, 12.246], [0.269, 9.429, 5.927], [5.67, 9.144, 5.959], [0.595, 5.27, 12.942], [3.162, 7.529, 9.074], [2.613, 5.385, 7.767], [6.465, 5.66, 11.439], [7.86, 4.992, 8.328], [8.038, 2.604, 7.509], [4.875, 5.432, 11.455], [3.978, 0.631, 5.927], [2.709, 4.539, 6.383], [8.898, 5.79, 10.566], [2.583, 8.704, 10.079], [3.137, 3.019, 6.68], [5.168, 0.045, 8.224], [8.206, 8.943, 8.551], [1.422, 9.677, 9.47], [0.126, 0.5, 6.31], [1.202, 4.577, 5.791], [2.591, 0.856, 8.096], [4.55, 10.203, 15.14], [9.595, 8.329, 7.973], [6.825, 8.054, 6.234], [4.34, 6.582, 12.425], [2.78, 1.459, 6.595], [4.08, 1.896, 10.101], [8.992, 4.563, 5.989], [7.934, 5.128, 11.718], [10.44, 6.802, 5.998], [8.427, 0.795, 11.593], [10.389, 5.257, 6.471], [8.424, 10.057, 15.937], [3.793, 6.082, 8.608], [7.075, 10.114, 15.089], [9.954, 3.633, 9.887], [8.635, 2.237, 12.256], [3.939, 5.173, 5.495], [8.042, 10.459, 7.986], [7.034, 8.044, 7.862], [0.086, 0.824, 7.922], [4.993, 6.322, 7.565], [9.786, 8.22, 6.357], [7.77, 4.099, 6.979], [8.104, 9.073, 10.142], [9.235, 4.966, 9.198], [4.76, 0.404, 9.765], [6.305, 4.276, 6.32], [5.329, 0.082, 6.601], [0.543, 2.996, 10.88], [7.97, 1.132, 6.874], [10.423, 5.112, 8.106], [2.041, 8.042, 11.429], [6.035, 6.995, 15.77], [3.032, 2.559, 19.188], [6.489, 7.44, 24.332], [7.808, 10.686, 20.125], [3.384, 4.214, 17.274], [5.453, 3.683, 20.546], [11.132, 1.585, 18.466], [5.114, 7.61, 20.662], [9.252, 2.189, 22.569], [2.532, 9.186, 23.958], [5.118, 0.437, 22.858], [1.334, 9.358, 15.898], [10.365, 3.939, 22.858], [4.894, 3.968, 18.652], [6.53, 5.684, 22.376], [8.421, 5.563, 13.239], [5.226, 9.42, 18.675], [3.304, 0.468, 17.314], [8.931, 7.435, 24.384], [3.679, 0.437, 24.382], [4.003, 5.687, 22.57], [3.062, 4.976, 14.394], [1.238, 7.439, 24.33], [8.427, 2.529, 19.18], [6.489, 3.936, 24.333], [1.281, 9.185, 22.373], [3.68, 3.936, 24.386], [2.531, 5.686, 23.958], [8.93, 0.436, 24.382], [7.784, 9.186, 23.959], [3.453, 7.924, 14.719], [2.532, 2.185, 23.958], [2.799, 8.912, 19.446], [1.28, 5.687, 22.372], [2.73, 6.049, 19.783], [9.313, 0.62, 18.812], [10.775, 3.897, 17.552], [4.002, 2.188, 22.569], [9.254, 9.186, 22.569], [9.251, 5.688, 22.568], [11.038, 5.792, 19.883], [8.148, 2.651, 16.444], [10.629, 7.54, 20.736], [5.35, 0.507, 20.738], [8.93, 3.938, 24.385], [6.53, 2.179, 22.376], [10.688, 7.969, 16.796], [1.279, 2.178, 22.374], [3.494, 3.052, 14.23], [10.422, 0.514, 20.694], [7.782, 2.185, 23.96], [6.572, 9.048, 20.067], [3.922, 0.429, 19.245], [6.733, 2.025, 20.277], [1.363, 2.131, 20.308], [7.049, 6.485, 17.398], [5.117, 3.938, 22.862], [1.948, 2.754, 17.273], [3.68, 7.436, 24.383], [6.53, 9.185, 22.375], [7.965, 10.615, 17.411], [10.368, 0.438, 22.857], [7.782, 5.687, 23.96], [4.002, 9.187, 22.568], [1.239, 3.939, 24.328], [5.117, 7.439, 22.859], [6.49, 0.438, 24.331], [1.238, 0.437, 24.33], [10.943, 3.887, 20.664], [1.039, 9.305, 20.256], [2.163, 2.267, 15.447], [10.368, 7.438, 22.856], [0.732, 6.669, 18.13], [5.71, 8.569, 14.041], [8.916, 8.533, 16.126], [3.995, 6.074, 16.0], [5.556, 1.955, 18.512], [8.682, 5.58, 16.551], [8.914, 4.093, 17.836], [10.432, 9.384, 18.507], [9.988, 5.283, 14.306], [3.877, 7.339, 19.24], [9.13, 5.265, 19.245], [0.435, 6.709, 15.152], [2.453, 0.439, 20.6], [5.905, 1.157, 16.304], [2.274, 6.819, 13.107], [3.193, 1.872, 12.64], [10.094, 3.473, 14.948], [5.025, 6.125, 18.206], [3.358, 7.856, 17.277], [6.864, 9.198, 12.418], [5.099, 2.796, 15.271], [3.161, 9.365, 16.108], [7.438, 7.776, 18.857], [6.771, 4.482, 17.958]]}, "notes_on_the_results": {"known_limit": "Where our DFT code holds a lanthanide's 4f shell in the core, it uses pslibrary's PAW files with an added f projector. That projector was set by agreement with VASP, so a repeat in VASP isn't wholly independent. "}, "run_times": ["melt and quench of 2 cells with the learned potential PET-MAD, 64 runs (168 atoms): 2,110 to 5,756 s each on 4 vCPUs (AMD EPYC, Intel Xeon).", "r²SCAN relaxation in our DFT code, 128 runs (168 atoms): 141 to 1,227 s each on 16 vCPUs (AMD EPYC, Intel Xeon).", "HSE06 single point in our DFT code, 4 runs (168 atoms): 643 to 1,823 s each on 16 vCPUs (AMD EPYC, Intel Xeon)."]}